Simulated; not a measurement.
{"formula": "La3Ir2", "space_group": "R-3", "property": "electric field gradients and quadrupole couplings", "method": {"name": "r²SCAN", "program": "dft", "known_error": "These runs use's own PAW data, which differ from the ground state's."}, "notes": ["The gradients are for atoms at rest. Vzz is the tensor's principal value of largest size. A coupling is the size of eQVzz/h, for the isotope's tabulated quadrupole moment Q (Stone, IAEA, INDC(NDS)-0833, 2021). A site's number counts its element's sites in the structure's order.", "Spin–orbit coupling is left out, which can move the gradients at and beside Ir. In our tests it moved some heavy elements' by next to nothing, and Bi's in Bi₂Se₃ by over half."], "caution": "Some of these results are doubtful; see the notes after them.", "structure": {"cell": {"a": 8.914, "c": 17.447}, "sites": [["La", "3a", 0, 0, 0], ["La", "6c", 0, 0, 0.1977], ["La", "18f", 0.0127, 0.2661, 0.5931], ["Ir", "18f", 0.0168, 0.6162, 0.5717]], "relaxed_in": "r²SCAN", "starting_structure": "a calculated one from the Materials Project"}, "values": {"sites": {"La1": {"Vzz_1e21_V_per_m2": 6.59, "asymmetry": 0.0, "isotope": "139La", "quadrupole_coupling_size_MHz": 32.8, "highest_NQR_line_MHz": 7.03}, "La2": {"Vzz_1e21_V_per_m2": 5.84, "asymmetry": 0.0, "isotope": "139La", "quadrupole_coupling_size_MHz": 29.1, "highest_NQR_line_MHz": 6.24}, "La3": {"Vzz_1e21_V_per_m2": 5.41, "asymmetry": 0.95, "isotope": "139La", "quadrupole_coupling_size_MHz": 27.0, "highest_NQR_line_MHz": 5.22}, "Ir": {"Vzz_1e21_V_per_m2": -15.9, "asymmetry": 0.55, "Vzz_axis": "at 63° to its shortest bond (to La)", "isotope": "191Ir", "quadrupole_coupling_size_MHz": 315, "highest_NQR_line_MHz": 165}}}, "ground_state": {"method": "r²SCAN", "program": "dft", "energy_above_hull_meV_per_atom": 10, "magnetic_order": "none"}, "notes_on_the_results": {"notes": ["By Löwdin's projections in the DFT code, Ir's d orbitals hold 8.14 electrons, and dxy + dx²−y² − (dxz + dyz)/2 − dz² is +0.01, with z along the axis of Vzz. These counts move charge from anions to cations, so they compare only between sites with like neighbours, and to about 0.03 electron. A positive imbalance makes Vzz more positive, but uneven p orbitals, which aren't counted, often outweigh it.", "The gradient at Ir is less sure than the known error says.", "At La1, La2 and La3, a coarser mesh of k-points may change the gradient by up to a quarter, or by 0.04 × 10²¹ V/m² where it is small.", "Where the asymmetry is near 1, Vzz's sign and axis say little."]}, "run_times": {"this_property": ["r²SCAN single point with electric field gradients (15 atoms, 8×8×8 k-mesh): 2.5 min on 4 vCPUs (Intel Xeon).", "r²SCAN single point with electric field gradients on a coarser k-mesh as a check (15 atoms, 324 k-points): 1.8 min on 4 vCPUs (Intel Xeon).", "r²SCAN single point (15 atoms, 324 k-points, spin-polarised): 86 s on 16 vCPUs (AMD EPYC).", "Together these used 40 vCPU-minutes."]}}